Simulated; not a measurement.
{"formula": "Mn2VGa", "space_group": "Fm-3m", "property": "relaxed structure and ground state", "method": {"name": "HSEsol", "program": "dft", "in_general": "The crystal is relaxed with density functional theory in a plane-wave PAW code, using HSEsol, a hybrid of PBEsol with a quarter of exact exchange at short range, with spin. DFT starts from a learned potential's guess (PET-MAD or PET-OMat) where that lies near the starting structure, and from the starting structure too where the guess goes far. A few collinear magnetic orders are tried wherever a moment survives, and the relaxation keeps the starting symmetry unless such an order lowers it. All this is at 0 K, for perfectly ordered crystals, without zero-point energy, spin–orbit coupling, a Hubbard U or long-range dispersion forces. Here r²SCAN relaxes each crystal first and searches its magnetic orders. HSEsol then relaxes it again on a coarser k-mesh, and its energy is corrected to the usual mesh by the change that r²SCAN shows between the two. In HSE06, where we tested it, that leaves an error of about 2 meV per atom in an insulator, and up to 20 in a metal. Where both functionals give a crystal no moments and a gap of over 0.15 eV, and r²SCAN shows that the coarser mesh displaces its structure, that is corrected in the same way.", "caveats": ["In a magnetic alloy or element, HSEsol has several states of the d orbitals, and one of lower symmetry may lie below this one. In our tests in HSE06 one did in four of eight such metals, by 0.04 to 0.21 eV per atom.", "HSEsol keeps HSE06's screening length, which HSE06's authors chose partly by its agreement with 13 solids' measured band gaps."]}, "notes": ["In a magnetic alloy or element, HSEsol has several states of the d orbitals, and one of lower symmetry may lie below this one. In our tests in HSE06 one did in four of eight such metals, by 0.04 to 0.21 eV per atom.", "HSEsol began from r²SCAN's result, and ran on a coarser k-mesh. Its energy is corrected to the usual mesh by the change that r²SCAN shows between the two, which in a metal leaves it uncertain by 5 to 20 meV per atom."], "values": {"volume_Å3_per_atom": 14.42, "density_g_per_cm3": 6.64, "formation_energy_eV_per_atom": -0.357, "band_gap_eV": 0.0, "magnetic_order": "ferrimagnetic", "net_spin_moment_μB_per_formula_unit": 5.09, "largest_atomic_spin_moment_μB": 3.86}, "structure": {"cell": {"a": 6.133}, "sites": [["Mn", "8c", 0.25, 0.25, 0.25], ["V", "4a", 0, 0, 0], ["Ga", "4b", 0.5, 0.5, 0.5]], "relaxed_in": "HSEsol", "starting_structure": "a calculated one from the Materials Project", "before_relaxation": {"space_group": "Fm-3m", "cell": {"a": 6.058}, "sites": [["Mn", "8c", 0.25, 0.25, 0.25], ["V", "4a", 0, 0, 0], ["Ga", "4b", 0.5, 0.5, 0.5]]}}, "notes_on_the_results": {"notes": ["Relaxed Mn₂VGa: space group Fm-3m, 4 atoms in the primitive cell, 14.42 Å³ per atom, 6.64 g/cm³", "Neighbours: Mn has 4 Ga at 2.66 Å, 4 V at 2.66 Å and 6 Mn at 3.07 Å. V has 8 Mn at 2.66 Å and 6 Ga at 3.07 Å. Ga has 8 Mn at 2.66 Å and 6 V at 3.07 Å.", "Formation energy: −0.357 eV per atom, from antiferromagnetic δ-Mn (space group Im-3m, not its usual form), bcc V (space group Im-3m, ferromagnetic in the lowest state that our search found in HSEsol, unlike the real metal) and α-Ga (space group Cmce).", "Magnetism: ferrimagnetic, with a net moment of 5.09 μB per formula unit (μ₀M = 1.028 T). Spins are opposed in all of the Mn–V pairs at 2.66 Å and in none of the Mn–Mn pairs at 3.07 Å. The moments within atomic spheres, whose radii are about 0.4 of each atom's shortest bond and so grow with it, are Mn 3.86, V −2.35, Ga −0.04 μB. This order is the lowest that a search in r²SCAN found from eight collinear starts.", "r²SCAN had relaxed the crystal to 13.85 Å³ per atom.", "Band gap (HSEsol): none, so it is a metal."]}, "run_times": {"this_calculation": ["r²SCAN single point, 2 runs (spin-polarised): 6 s (4 atoms, 6×6×6 k-mesh) and 20 s (8 atoms, 256 k-points, light settings) on 4 vCPUs (Intel Xeon).", "r²SCAN relaxation (4 atoms, 9×9×9 k-mesh, spin-polarised, 5 steps): 11 s on 4 vCPUs (Intel Xeon).", "r²SCAN relaxation, 2 runs (spin-polarised): 6 s (4 atoms, 16×16×16 k-mesh, 5 steps) and 6 s (8 atoms, 392 k-points, 7 steps) on 16 vCPUs (AMD EPYC).", "r²SCAN single point, 10 runs (spin-polarised): from 5 s (4 atoms, 8×8×8 k-mesh, light settings) to 22 s (8 atoms, 864 k-points) on 4 vCPUs, summing to 1.9 min.", "HSEsol single point, 2 runs (4 atoms, 432 k-points, spin-polarised): 24 to 50 s each on 16 vCPUs (AMD EPYC).", "HSEsol relaxation (4 atoms, 432 k-points, spin-polarised, 4 steps): 2.5 min on 16 vCPUs (AMD EPYC).", "Together these used 74 vCPU-minutes."]}}